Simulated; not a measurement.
{"formula": "CdSnSCl2", "space_group": "Cmcm", "property": "refractive index and optical absorption", "method": {"name": "r²SCAN+rVV10 by independent particles, moved to HSE06's gap, without excitons, local fields, phonons or spin–orbit coupling", "program": "dft", "known_error": "In our tests on 54 crystals with direct gaps over 1.2 eV, it missed the refractive index measured below the gap by 3% on average, while Abbe numbers were about a quarter too high, and absorption near the edge was often only half the measured."}, "notes": ["Local fields would lower the index and the absorption most for light polarised perpendicular to its layers. In our tests on four layered semiconductors, that index less the one within the layers was 0.2 to 0.6 too high, so a large birefringence may be half the real one, and a small one many times too small or of the wrong sign.", "The onsets share the error of HSE06's gap. In our tests on 150 semiconductors to which it gave 1 to 4 eV, HSE06 missed the measured gap by 0.3 eV on average, and was up to about 1 eV too narrow in ionic ones.", "Coordinates of k are in the reciprocal axes of the conventional cell.", "The remaining notes are on the crystal's structure and ground state.", "The gap in r²SCAN+rVV10 is typically 20 to 30% too narrow, by our tests."], "values": {"refractive_index_at_long_wavelengths": 2.3, "electronic_permittivity": 5.27, "refractive_index_at_589_nm": 2.41, "refractive_index_at_589_nm_by_polarisation": {"along a": 2.47, "along b": 2.37, "along c": 2.4}, "birefringence_at_long_wavelengths": 0.082, "birefringence_at_589_nm": 0.095, "abbe_number": 15, "onset_of_direct_absorption_at_1_per_μm_eV": 3.43, "onset_above_band_gap_eV": 0.12, "onset_of_direct_absorption_at_10_per_μm_eV": 3.93, "direct_absorption_at_589_nm_per_μm": 0, "efficiency_of_an_ideal_solar_cell_0.5_μm_thick_by_direct_absorption_percent": 1.5}, "structure": {"cell": {"a": 3.982, "b": 12.956, "c": 9.551}, "sites": [["Cd", "4a", 0, 0, 0], ["Sn", "4c", 0, 0.2957, 0.25], ["S", "4c", 0, 0.9309, 0.25], ["Cl", "8f", 0, 0.3602, 0.5431]], "relaxed_in": "r²SCAN+rVV10", "starting_structure": "a calculated one from the Open Quantum Materials Database"}, "ground_state": {"method": "r²SCAN+rVV10", "program": "dft", "energy_above_hull_meV_per_atom": 0, "magnetic_order": "none"}, "notes_on_the_results": {"notes": ["Every transition is moved up by 0.44 eV, which makes the least direct gap 3.35 eV, as in HSE06. The band gap in HSE06 is 3.31 eV, and without phonons nothing is absorbed between the two.", "The transition across r²SCAN+rVV10's least direct gap, at the zone-boundary point k = (0, 1, 0), is forbidden or nearly so: its Kane energy 2|p|²/m is under 0.01 eV. The first transition at that point whose mean Kane energy is 1 eV or more lies 0.12 eV higher.", "Some polarisation reaches 1 per μm at 3.41 eV, and at 3.63 eV all of them do, a spread of 0.21 eV. By axis, it is first reached at 3.63 eV along a, 3.41 eV along b and 3.44 eV along c.", "Up to 10 eV, the mean ε₂, smoothed by 0.1 eV, has a peak of 11 at 6.3 eV."]}, "run_times": {"this_property": ["HSE06 single point with band energies (10 atoms, 48 k-points, bands at 1 k-point): 12 s on 16 vCPUs (AMD EPYC).", "r²SCAN+rVV10 single point with independent-particle optics (10 atoms, 80 k-points, 40-point k-mesh for the optics, 100 bands, k·p interpolation between the k-points): 51 s on 4 vCPUs (Intel Xeon).", "r²SCAN+rVV10 single point with independent-particle optics (10 atoms, 80 k-points, 1 k-point for the optics, 21 empty bands): 29 s on 4 vCPUs (Intel Xeon).", "Together these used 8.5 vCPU-minutes."]}}